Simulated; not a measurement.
{"formula": "CuCrZrSe4", "space_group": "Imma", "property": "altermagnetism and spin splitting", "method": {"name": "r²SCAN", "program": "dft", "known_error": "Its classing of a given order agreed with a second analysis for all 137 antiferromagnets in our tests, so it is as sure as the calculated order and structure."}, "notes": ["In the calculated order, spins are parallel out to 3.80 Å, and opposed in all of the Cr–Cr pairs at 6.53 Å and in 4/5 at 7.56 Å. The real crystal's pattern can be another.", "The remaining notes are on the crystal's structure and ground state.", "r²SCAN can choose the wrong magnetic order, or give one to a crystal that really has none."], "caution": "The crystal's structure or ground state is in some doubt; see the notes after the results.", "values": {"is_altermagnet": false, "largest_spin_moment_within_a_sphere_μB": 2.95, "best_other_order_less_best_altermagnet_meV_per_magnetic_atom": -34}, "structure": {"cell": {"a": 7.565, "b": 7.607, "c": 10.658}, "sites": [["Cu", "4e", 0, 0.25, 0.6206], ["Cr", "4a", 0, 0, 0], ["Zr", "4c", 0.25, 0.25, 0.25], ["Se", "8h", 0, -0.0004, 0.7577], ["Se", "8i", 0.2306, 0.25, 0.9985]], "relaxed_in": "r²SCAN", "starting_structure": "a calculated one from the Materials Project"}, "ground_state": {"method": "r²SCAN", "program": "dft", "energy_above_hull_meV_per_atom": 9, "magnetic_order": "antiferromagnetic"}, "notes_on_the_results": {"notes": ["It isn't an altermagnet, since a translation takes one spin's atoms to the other's, which makes the two spins' bands the same at every k-point. Of the orders that were searched, the best altermagnet lies 34 meV per Cr higher. That compares the best order of each sort on the structure and k-points of the search's rougher runs, and so leaves out what each gains by relaxing.", "The remaining notes are on the crystal's structure and ground state.", "Calculated moments can open a gap as narrow as this crystal's in one that is really a metal, as r²SCAN's do in TaSe₂, though a real gap may also be wider."]}}